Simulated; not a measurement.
{"formula": "V2MoRh", "space_group": "Cmcm", "property": "Bader charges", "method": {"name": "r²SCAN, with Bader's analysis of the density", "program": "our DFT code", "known_error": "In our tests on over 100 crystals, our DFT code's and VASP's mean charges of an element differed by 0.01 e in the median, and by about 0.3 e at most, in perchlorates, where our DFT code's match a calculation with all the electrons."}, "notes": ["A Bader charge is not an oxidation state: in a salt it's usually smaller, and in an alloy it also counts how the atoms share the space.", "Our own script averages the atoms' charges, and gives any maximum of the density on a bond between two like atoms of a non-metal or metalloid to those atoms.", "Electrons between the atoms, as in an electride, count as an atom's unless the density has a maximum there.", "The remaining notes are on the crystal's structure and ground state.", "r²SCAN can give a metal moments that are too large, or that the real one lacks, and can choose the wrong order."], "structure": {"cell": {"a": 6.105, "b": 8.588, "c": 4.241}, "sites": [["V", "8g", 0.2418, 0.1236, 0.25], ["Mo", "4c", 0, 0.8698, 0.25], ["Rh", "4c", 0, 0.3843, 0.25]], "relaxed_in": "r²SCAN", "starting_structure": "a calculated one from the Open Quantum Materials Database"}, "values": {"mean_charges_e": {"V": 0.92, "Mo": -0.5, "Rh": -1.33}, "mean_basin_volumes_Å3": {"V": 10.1, "Mo": 17.1, "Rh": 18.4}}, "ground_state": {"method": "r²SCAN", "program": "our DFT code", "energy_above_hull_meV_per_atom": 30, "magnetic_order": "ferrimagnetic"}, "run_times": {"this_property": ["Our DFT code, r²SCAN single point with Bader charges (8 atoms, 768 k-points, spin-polarised): 36 s on 16 vCPUs (AMD EPYC)."]}}